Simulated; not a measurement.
{"formula": "Cs2HfSeS2", "space_group": "Cmcm", "property": "relaxed structure and formation energy", "method": {"name": "r²SCAN+rVV10", "program": "dft"}, "notes": ["A learned potential took the relaxation's first steps, and DFT finished it. No distortion of lower symmetry was looked for, except any that an order of spins or orbitals brings, so the crystal may be unstable against one.", "The values with spin–orbit coupling rest on a further run, with no atom moved. All the others leave it out.", "The hull is built from a list of measured and predicted phases of these elements, in the same method. Most of those were relaxed by a learned potential and then loosely by DFT, which in a few left the potential's cell as it was.", "In our tests the cohesive energies of 22 transition metals missed by 0.4 eV per atom on average, and a compound carries its elements' errors in proportion.", "The formation energy is relative to bcc Cs, hcp Hf, trigonal Se and orthorhombic S₈.", "Our list of phases has no other structure of this formula, so none was compared.", "The gap in r²SCAN+rVV10 is typically 20 to 30% too narrow, by our tests."], "values": {"formation_energy_eV_per_atom": -1.755, "energy_above_hull_meV_per_atom": 0, "cohesive_energy_eV_per_atom": 4.6, "band_gap_eV": 2.23, "gap_is_direct": true, "least_direct_gap_eV": 2.23, "density_g_per_cm3": 4.84, "volume_Å3_per_atom": 33.62, "magnetic_order": "none", "formation_energy_with_spin_orbit_eV_per_atom": -1.754, "band_gap_with_spin_orbit_eV": 2.22, "least_direct_gap_with_spin_orbit_eV": 2.22, "dimensions_of_bonding": 3, "is_polar": false, "nearest_neighbours_Å": {"Hf–Se": 2.48, "Hf–S": 2.5, "Cs–S": 3.49}, "neighbours": {"Cs": "4 S (2 at 3.49 and 2 at 3.58 Å) and 3 Se (1 at 3.68 and 2 at 3.94 Å) [1 more Se at 4.60 Å]", "Hf": "1 Se at 2.48 Å and 4 S at 2.50 Å [HfSeS₄ square pyramid]", "Se": "1 Hf at 2.48 Å and 6 Cs (2 at 3.68 and 4 at 3.94 Å)", "S": "2 Hf at 2.50 Å (95° apart) and 4 Cs (2 at 3.49 and 2 at 3.58 Å)"}, "shortest_distances_of_other_pairs_Å": {"Hf–Hf": 3.69, "Cs–Cs": 3.98}, "lowest_mixture_of_other_formulas": [{"formula": "Cs2HfS3", "space_group": "Cmcm", "share_of_atoms": 0.667, "formation_energy_eV_per_atom": -1.783, "structure_is_by_analogy": true}, {"formula": "Cs2HfSe3", "space_group": "Cmcm", "share_of_atoms": 0.333, "formation_energy_eV_per_atom": -1.623, "structure_is_by_analogy": true}], "energy_above_that_mixture_meV_per_atom": -25}, "structure": {"cell": {"a": 12.585, "b": 9.428, "c": 6.8}, "sites": [["Cs", "8g", 0.1582, 0.1675, 0.25], ["Hf", "4c", 0, 0.5763, 0.25], ["Se", "4c", 0, 0.8393, 0.25], ["S", "8e", 0.3658, 0, 0]], "relaxed_in": "r²SCAN+rVV10", "before_relaxation": {"source": "a guess, made by putting other elements into another crystal's structure, and relaxing or resizing it with learned potentials", "space_group": "Cmcm", "cell": {"a": 12.7, "b": 9.468, "c": 6.857}, "sites": [["Cs", "8g", 0.1603, 0.1682, 0.25], ["Hf", "4c", 0, 0.5751, 0.25], ["Se", "4c", 0, 0.8368, 0.25], ["S", "8e", 0.3668, 0, 0]]}}, "notes_on_the_results": {"notes": ["Through its 1 Se and 4 S, Hf shares edges with 2 Hf. That count leaves out Cs.", "The relaxed crystal is itself among the listed phases, one built by analogy with a form of K₂HfSeS₂.", "No moments survive from a start with parallel spins.", "The band gap is direct, at the zone-boundary point k = (1, 0, 0). Here k is in the reciprocal axes of the conventional cell."], "on_the_method": {"known_error": "On compounds with a large volume per atom in our tests, it missed measured formation enthalpies by 0.06 eV per atom and volumes by 1.7% on average. Its competing phases and elements may have used any of our builds. Put on one zero, their energies agreed within 0.13 meV per atom in nine of ten, but about one magnetic run in fifty ended in another state."}}, "run_times": {"relaxation_and_ground_state": ["The learned potential PET-MAD, first guess at the structure, which DFT may not use (12 atoms): 13 s on 4 vCPUs (AMD EPYC).", "r²SCAN+rVV10 single point, 3 runs (12 atoms): from 8 s (3×3×3 k-mesh) to 29 s (24 k-points, spin-polarised) on 4 vCPUs (Intel Xeon), summing to 61 s.", "r²SCAN+rVV10 relaxation (12 atoms, 24 k-points, 6 steps): 11 s on 4 vCPUs (AMD EPYC).", "r²SCAN+rVV10 single point with band energies (12 atoms, 24 k-points, bands at 58 k-points): 11 s on 16 vCPUs (Intel Xeon).", "r²SCAN+rVV10 single point with band energies (12 atoms, 24 k-points, bands at 4 k-points): 5 s on 4 vCPUs (AMD EPYC).", "r²SCAN+rVV10+SOC single point with band energies (12 atoms, 3×3×3 k-mesh, bands at 10 k-points): 10 s on 16 vCPUs (AMD EPYC).", "Together these used 12 vCPU-minutes."]}}